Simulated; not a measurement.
{"formula": "Ni8Ir", "space_group": "I4/mmm", "property": "optical response and colour of a metal", "method": {"name": "r²SCAN", "program": "dft", "known_error": "In our tests on 21 metals, its reflectance near 633 nm missed the measured one by 4 percentage points in the median, but by 19 to 28 in copper, TiN and AuAl₂, and in an earlier test by 38 in VN."}, "notes": ["The spectrum is that of independent particles, without local fields or spin–orbit coupling. The free electrons' damping isn't calculated, but taken as 0.1 eV. The transitions between bands are smeared by 0.1 eV, and their lifetimes, which would smooth peaks and dips, are left out.", "A reflectance is a flat surface's at normal incidence, and the colour is that of its mirror reflection in daylight. They and ε are means over polarisations. The film is free-standing and has that mean ε, and the sunlight is AM1.5G. The sphere is far smaller than the wavelength, and a value for a range is a mean over photon energy.", "These are the figures of the magnetic order that is given, and can change much with that order. The plasma energy and colour can be far off if the moments are false.", "The lowest plasmon is taken as the first energy at which ε₁ rises through zero with an ε₂ under 2, or under 5 if that zero is sharp.", "The remaining notes are on the crystal's structure and ground state.", "The magnetic orders were compared without spin–orbit coupling, which is strong on Ir, and can change which is lowest.", "r²SCAN can give a metal moments that are too large, or that the real one lacks, and can choose the wrong order."], "structure": {"cell": {"a": 7.481, "c": 3.551}, "sites": [["Ni", "8h", 0.3318, 0.3318, 0], ["Ni", "8i", 0.3359, 0, 0], ["Ir", "2a", 0, 0, 0]], "relaxed_in": "r²SCAN", "starting_structure": "a calculated one from the Alexandria database"}, "values": {"unscreened_plasma_energy_of_free_electrons_eV": 5.68, "least_unscreened_plasma_energy_over_polarisations_eV": 5.6, "polarisation_of_plasmon_and_onset": "none, as they are those of the mean ε", "lowest_plasmon_eV": null, "interband_onset_eV": null, "reflectance_percent": {"450 nm": 69, "550 nm": 67, "633 nm": 70, "650 nm": 70}, "permittivity_at_633_nm": {"ε1": -15, "ε2": 25}, "interband_ε2": {"0.5 eV": 126, "0.75 eV": 61, "1 eV": 43, "1.25 eV": 43, "1.5 eV": 34, "2 eV": 24, "3 eV": 12, "5 eV": 4.5}, "plasmonic_quality_−ε1/ε2_at_633_nm": 0.6, "colour_CIELAB": {"L*": 86, "a*": 2, "b*": -1, "C*": 2}, "sunlight_absorbed_by_an_opaque_piece_percent": 27, "daylight_through_a_10_nm_film_percent": 17, "width_of_hyperbolic_range_eV": 0.0, "absorption_of_a_small_sphere_in_water_um2_per_um3": {"400 to 700 nm": 12, "700 to 1350 nm": 3.1}, "mean_interband_ε2_from_800_to_2500_nm": 55}, "ground_state": {"method": "r²SCAN", "program": "dft", "energy_above_hull_meV_per_atom": 10, "magnetic_order": "ferromagnetic"}, "notes_on_the_results": {"notes": ["The free electrons' plasma energy is 5.68 eV (5.7 across c and 5.6 along c). The mean ε₁ first rises through zero at 10.37 eV, but with an ε₂ of 2.4 that is too damped to count as a plasmon. With such a loss a zero counts only if its width is under a fifth of its energy, and this one's width is more than that energy. The mean ε has no plasmon up to 24 eV.", "Up to 8 eV, the mean ε₂ of the transitions between bands has a local peak of 6.1 at 6.6 eV. It is already over 1 at 0.3 eV, the lowest energy that is looked at, so no onset is given.", "Between 0.5 and 5 eV, a small sphere of it in water absorbs with its most prominent peak at 4.97 eV, where its cross-section for each volume is 112 μm² per μm³ and ε is −2.8 + 4.5i for the polarisation that absorbs most. The sphere's plasmon needs ε₁ near −3.5 and a small ε₂."]}, "run_times": {"this_property": ["r²SCAN single point with independent-particle optics (9 atoms, 1,029 k-points, 79 empty bands, spin-polarised): 61 min on 4 vCPUs (AMD EPYC)."]}}